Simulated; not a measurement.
{"formula": "ZrC", "space_group": "Fm-3m", "property": "a calculation that gave no result", "of": "relaxed structure and ground state", "method": {"name": "AM05", "program": "VASP 6.6.1", "in_general": "The crystal is relaxed with density functional theory in VASP, a plane-wave PAW code, using AM05, a GGA functional, with spin. DFT starts from a learned potential's guess (PET-MAD or PET-OMat) where that lies near the starting structure, and from the starting structure too where the guess goes far. A few collinear magnetic orders are tried wherever a moment survives, and the relaxation keeps the starting symmetry unless such an order lowers it. All this is at 0 K, for perfectly ordered crystals, without zero-point energy, spin–orbit coupling, a Hubbard U or long-range dispersion forces. VASP gives the energies, forces and stresses, and our own optimiser moves the atoms and the cell, with the stress corrected for the finite cutoff."}, "notes": ["Its times may leave out other runs that it had begun."], "structure": {"relaxed_in": null, "starting_structure": "a measured one from the Crystallography Open Database", "before_relaxation": {"space_group": "Fm-3m", "cell": {"a": 4.7}, "sites": [["Zr", "4a", 0, 0, 0], ["C", "4b", 0.5, 0.5, 0.5]]}}, "notes_on_the_results": {"notes": ["The electrons did not reach self-consistency."]}, "run_times": {"this_calculation": ["VASP, AM05 single point, with its SCF unconverged, 2 runs (2 atoms, 6×6×6 k-mesh, spin-polarised, light settings): 4.1 min each on 16 vCPUs (AMD EPYC).", "VASP, check of an input that wasn't run, unfinished: 2 s on 16 vCPUs (AMD EPYC).", "Together these used 2.2 vCPU-hours."]}}